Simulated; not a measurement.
{"formula": "SeS2", "space_group": "C2", "property": "band gap", "method": {"name": "HSE06, without phonons or spin–orbit coupling, but for the values that name the coupling", "program": "dft", "known_error": "In our tests on 150 semiconductors to which it gave 1 to 4 eV, HSE06 missed the measured gap by 0.3 eV on average, and was up to about 1 eV too narrow in ionic ones."}, "notes": ["HSE06's band edges were sought on its k-mesh, at points where the ground state's bands lie at or near their edges, and where its own levels pointed to a narrower gap. So a place that symmetry doesn't fix is usually taken from those bands, and is only rough.", "In our tests on 16 gaps under 4 eV, HSE06 with the coupling was 0.2 eV narrower than measured on average, and it can be 1 eV narrower in an ionic crystal.", "Coordinates of k are in the reciprocal axes of the conventional cell."], "structure": {"cell": {"a": 7.698, "b": 4.287, "c": 4.612, "beta": 90.78}, "sites": [["Se", "2a", 0, 0, 0], ["S", "4c", 0.0955, 0.3271, 0.3458]], "relaxed_in": "r²SCAN+rVV10", "starting_structure": "a calculated one from the Alexandria database"}, "values": {"band_gap_eV": 2.33, "gap_type": "indirect", "valence_top_at": "zone-boundary point k = (0.5, 0.5, −0.5)", "conduction_bottom_at": "zone-boundary point k = (0, 0, 0.5)", "least_direct_gap_eV": 2.7, "least_direct_gap_at": "near k = (0.78, 0.41, −0.49)", "band_gap_with_spin_orbit_eV": 2.28}, "ground_state": {"method": "r²SCAN+rVV10", "program": "dft", "energy_above_hull_meV_per_atom": 49, "band_gap_eV": 1.68, "magnetic_order": "none"}, "notes_on_the_results": {"notes": ["The gap with spin–orbit coupling is HSE06's, less the 0.05 eV that the coupling takes from the gap in r²SCAN on this structure."]}, "run_times": {"this_property": ["HSE06 single point with band energies (3 atoms, 135 k-points, bands at 6 k-points): 8 s on 16 vCPUs (AMD EPYC).", "r²SCAN single point, 2 runs (3 atoms): 8 s (120 k-points) and 12 s (480 k-points) on 4 vCPUs (Intel Xeon).", "r²SCAN single point with band energies, 3 runs (3 atoms, 120 k-points): from 5 s (bands at 39 k-points) to 10 s (bands at 206 k-points) on 4 vCPUs, summing to 23 s.", "r²SCAN+SOC single point with band energies (3 atoms, 120 k-points, with a search for the band edges over many further k-points): 26 s on 4 vCPUs (Intel Xeon).", "Together these used 6.7 vCPU-minutes.", "Of these, the runs added for a study of the band edges with spin–orbit coupling (methods run: r²SCAN, r²SCAN+SOC) used 4.6 vCPU-minutes.", "A calculation may also rest on runs that weren't added for it."]}}